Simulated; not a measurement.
{"material": "amorphous Al₀.₅Y₀.₅O₁.₀₉N₀.₂₇ on 4H-SiC", "family": "amorphous insulators on GaN and silicon carbide", "design": {"channel": "4H-SiC", "host": "Al", "guest": "Y", "share": 0.5, "nitrogen": 0.2}, "what": "one cell of amorphous Al₀.₅Y₀.₅O₁.₀₉N₀.₂₇", "formula": "Al23Y23N12O51", "method": "Quenched from the melt with the learned potential PET-MAD, which also gave the vibrations, and relaxed with its cell in r²SCAN (our DFT code). The gap with vibrations is from one snapshot, so its difference from the gap at rest is noisy. A gap is at Γ. It passes over one filled level for every 20 anions, and up to as many empty ones that are spread over fewer than ten atoms. The optical permittivity is from r²SCAN in VASP.", "check_against_measurements": {"summary": "Barriers for holes were compared with 18 photoemission values from three groups, mostly of simple oxides on GaN. A change of insulator within one group's values was 0.63 eV off, against 1.03 eV for predicting no change, but among the metal oxides alone it was hardly better than predicting no change. Barriers for electrons failed the same check (1.6 eV off, no better than no change), and oxynitrides, the interface's own dipole and the other properties are unchecked.", "properties": {"barrier for holes": {"bar": "missed, with an error in a change of 0.63 eV, where 0.5 was allowed and predicting no change gives 1.03", "least_change_taken_as_resolved": "0.65 eV"}}, "failed": {"barrier for electrons": "an error in a change of 1.63 eV, against a bar of 0.50 and 1.60 for predicting no change"}}, "known_limit": "Against 12 measured cases on GaN and SiC, ten of this method's conduction edges were within about 0.8 eV, as often high as low. MgO's was about 3 eV too low, and that of an oxide of Al and Ti 1.5 eV too high. So a change in the barrier for electrons between insulators was no better than predicting none.", "caveats": ["By our own rule, a cell is partly crystallised if its cations' strongest Bragg peak is over half a perfect crystal's. Glassy ones have 0.15 to 0.4 of it, and some lie between.", "The hybrid's gaps of these glasses can miss those of real films by about 2 eV either way. Silica's is 9.9 eV against a measured 8.9 (Afanas'ev and Stesmans, 2000), and MgO's barriers on GaN are 2.3 eV for holes and 0.1 for electrons, against a measured 1.2 and 2.8 (Supardan and colleagues, 2019)."], "quench_ps": 13.8, "partly_crystallised": false, "density_g_cm3": 4.248, "optical_permittivity_zz": 3.72, "gap_ev": {"r2scan": 3.638, "hse06": 4.495, "dielectric_dependent_pbe0": 5.382, "dielectric_dependent_pbe0_with_vibrations": 5.122}, "cations": {"Al": {"anions_around": 4.261, "median_bond_angstrom": 1.83}, "Y": {"anions_around": 6.435, "median_bond_angstrom": 2.321}}, "largest_force_left_ev_angstrom": 0.043, "structure_from_learned_potential": {"lattice_angstrom": [[11.288, 0.0, 0.0], [0.0, 11.288, 0.0], [0.0, 0.0, 11.288]], "sites_fractional": [["Y", 0.1638, 0.1556, 0.8824], ["O", 0.1777, 0.7619, 0.5797], ["N", 0.0184, 0.9909, 0.2349], ["Y", 0.3856, 0.6071, 0.3471], ["Al", 0.2437, 0.8722, 0.6759], ["Y", 0.541, 0.709, 0.9696], ["O", 0.1059, 0.7737, 0.0996], ["Al", 0.489, 0.4408, 0.9697], ["Al", 0.7642, 0.6118, 0.0831], ["O", 0.2726, 0.2871, 0.5777], ["Al", 0.8327, 0.0526, 0.7602], ["N", 0.0071, 0.7114, 0.3335], ["Y", 0.3856, 0.1175, 0.6251], ["Al", 0.345, 0.8774, 0.8873], ["Al", 0.6565, 0.2106, 0.7051], ["Al", 0.699, 0.4397, 0.879], ["Y", 0.5953, 0.6728, 0.5869], ["Y", 0.3083, 0.8374, 0.1298], ["Al", 0.4826, 0.2097, 0.8862], ["O", 0.8269, 0.3745, 0.9393], ["O", 0.5266, 0.2561, 0.6082], ["O", 0.6051, 0.7355, 0.7808], ["O", 0.9062, 0.7951, 0.9408], ["Y", 0.9739, 0.4681, 0.8669], ["O", 0.5892, 0.9508, 0.2951], ["O", 0.9664, 0.2468, 0.1913], ["Al", 0.0554, 0.1135, 0.1231], ["O", 0.7613, 0.1757, 0.8299], ["O", 0.7278, 0.8298, 0.5909], ["N", 0.5592, 0.3535, 0.8493], ["N", 0.8404, 0.1059, 0.3645], ["O", 0.5174, 0.9931, 0.5448], ["O", 0.7967, 0.8625, 0.3383], ["O", 0.9562, 0.1383, 0.6805], ["Y", 0.5665, 0.0098, 0.1017], ["O", 0.1905, 0.1949, 0.0861], ["Y", 0.9289, 0.2813, 0.5532], ["N", 0.6312, 0.5222, 0.013], ["O", 0.3627, 0.5088, 0.9093], ["Al", 0.7907, 0.8778, 0.0024], ["O", 0.7143, 0.235, 0.1559], ["Y", 0.1204, 0.578, 0.5889], ["N", 0.1135, 0.5046, 0.1761], ["Y", 0.6944, 0.9916, 0.4681], ["Y", 0.3793, 0.4025, 0.7081], ["Y", 0.5833, 0.9339, 0.7371], ["N", 0.6999, 0.7653, 0.077], ["Y", 0.6351, 0.7587, 0.2716], ["O", 0.078, 0.1836, 0.4496], ["Al", 0.2555, 0.6344, 0.8596], ["O", 0.3469, 0.1443, 0.3921], ["O", 0.3394, 0.2292, 0.8207], ["Al", 0.8423, 0.5264, 0.6354], ["O", 0.7816, 0.9992, 0.1053], ["O", 0.7515, 0.3227, 0.6244], ["Y", 0.834, 0.1937, 0.999], ["N", 0.9799, 0.4443, 0.38], ["O", 0.4894, 0.9031, 0.9589], ["O", 0.2447, 0.9617, 0.9708], ["O", 0.7414, 0.9401, 0.8623], ["N", 0.9992, 0.0781, 0.974], ["O", 0.9357, 0.6619, 0.6468], ["Al", 0.8185, 0.236, 0.2727], ["O", 0.104, 0.3382, 0.9065], ["O", 0.5062, 0.4529, 0.3383], ["O", 0.2065, 0.784, 0.8067], ["O", 0.3896, 0.0055, 0.1883], ["O", 0.9735, 0.4372, 0.6613], ["Al", 0.8255, 0.502, 0.3643], ["Al", 0.2272, 0.239, 0.4364], ["Al", 0.8487, 0.9807, 0.2473], ["Y", 0.4055, 0.9516, 0.3823], ["N", 0.234, 0.8384, 0.3146], ["O", 0.2119, 0.5617, 0.4191], ["Al", 0.0792, 0.8306, 0.2479], ["Y", 0.6076, 0.3916, 0.5001], ["O", 0.7764, 0.5424, 0.7793], ["Al", 0.1689, 0.8636, 0.4618], ["O", 0.9316, 0.9225, 0.7374], ["Al", 0.0525, 0.624, 0.0786], ["O", 0.3465, 0.7301, 0.9552], ["O", 0.5052, 0.7367, 0.4287], ["O", 0.7237, 0.0696, 0.6439], ["Al", 0.0286, 0.0047, 0.6435], ["Y", 0.066, 0.8916, 0.9098], ["O", 0.7455, 0.5672, 0.2366], ["Al", 0.0035, 0.0603, 0.3893], ["O", 0.2061, 0.3084, 0.2965], ["N", 0.0236, 0.9394, 0.4952], ["Y", 0.2252, 0.4162, 0.0337], ["O", 0.1568, 0.0019, 0.7339], ["O", 0.4912, 0.5142, 0.5958], ["O", 0.1299, 0.5822, 0.9442], ["O", 0.2416, 0.5478, 0.7254], ["Y", 0.8991, 0.7743, 0.4821], ["O", 0.4563, 0.7104, 0.185], ["O", 0.2757, 0.9563, 0.5378], ["O", 0.4223, 0.3811, 0.1015], ["Al", 0.083, 0.5709, 0.3269], ["Y", 0.8135, 0.7608, 0.7725], ["Al", 0.0621, 0.3628, 0.2591], ["O", 0.7513, 0.357, 0.3497], ["O", 0.384, 0.9128, 0.7403], ["O", 0.5384, 0.1134, 0.7798], ["Y", 0.3499, 0.1966, 0.1918], ["O", 0.9083, 0.5819, 0.0353], ["N", 0.7529, 0.5633, 0.5018], ["O", 0.4865, 0.166, 0.0344], ["Y", 0.6156, 0.4064, 0.1919]]}, "structure_after_r2scan": {"lattice_angstrom": [[11.252, -0.154, 0.089], [-0.154, 11.239, 0.068], [0.089, 0.068, 11.285]], "sites_fractional": [["Y", 0.1569, 0.1601, 0.8734], ["O", 0.178, 0.7656, 0.5808], ["N", 0.0183, 0.9895, 0.2345], ["Y", 0.385, 0.6027, 0.3507], ["Al", 0.2445, 0.8743, 0.678], ["Y", 0.5366, 0.7081, 0.9749], ["O", 0.1036, 0.7731, 0.1027], ["Al", 0.4874, 0.4402, 0.9691], ["Al", 0.7635, 0.6135, 0.0823], ["O", 0.2779, 0.2858, 0.5747], ["Al", 0.8359, 0.055, 0.7616], ["N", 0.0012, 0.7033, 0.3349], ["Y", 0.3908, 0.1184, 0.6262], ["Al", 0.3469, 0.8802, 0.8901], ["Al", 0.6626, 0.2147, 0.7044], ["Al", 0.698, 0.4401, 0.8826], ["Y", 0.5938, 0.6727, 0.5892], ["Y", 0.3063, 0.838, 0.1319], ["Al", 0.4825, 0.2094, 0.8836], ["O", 0.8247, 0.377, 0.9435], ["O", 0.536, 0.2552, 0.6069], ["O", 0.6011, 0.734, 0.7836], ["O", 0.9035, 0.795, 0.9398], ["Y", 0.9739, 0.4721, 0.8662], ["O", 0.5927, 0.951, 0.2948], ["O", 0.9653, 0.2453, 0.1873], ["Al", 0.0537, 0.1113, 0.1193], ["O", 0.7668, 0.1811, 0.8275], ["O", 0.7274, 0.8305, 0.5946], ["N", 0.5578, 0.3558, 0.8483], ["N", 0.8431, 0.1054, 0.3642], ["O", 0.5203, 0.9935, 0.5457], ["O", 0.7965, 0.8597, 0.3402], ["O", 0.9661, 0.1408, 0.6842], ["Y", 0.5706, 0.0146, 0.1024], ["O", 0.1887, 0.196, 0.0801], ["Y", 0.9353, 0.281, 0.552], ["N", 0.6296, 0.5221, 0.0142], ["O", 0.3641, 0.5105, 0.9087], ["Al", 0.7916, 0.8802, 0.0018], ["O", 0.7115, 0.2288, 0.1572], ["Y", 0.1182, 0.5816, 0.5925], ["N", 0.112, 0.5024, 0.1782], ["Y", 0.6972, 0.9893, 0.4696], ["Y", 0.3753, 0.404, 0.7092], ["Y", 0.5852, 0.9338, 0.7393], ["N", 0.6992, 0.7651, 0.0773], ["Y", 0.635, 0.7573, 0.2719], ["O", 0.0819, 0.1831, 0.4481], ["Al", 0.2554, 0.6352, 0.8603], ["O", 0.3528, 0.1477, 0.386], ["O", 0.3405, 0.2257, 0.8171], ["Al", 0.8341, 0.511, 0.6353], ["O", 0.7834, 0.9991, 0.1066], ["O", 0.758, 0.3401, 0.6248], ["Y", 0.8352, 0.1948, 0.9992], ["N", 0.9754, 0.4348, 0.3803], ["O", 0.4916, 0.9047, 0.9597], ["O", 0.2453, 0.9619, 0.9727], ["O", 0.7423, 0.9442, 0.8636], ["N", 0.9968, 0.0753, 0.9714], ["O", 0.9328, 0.6579, 0.6484], ["Al", 0.8168, 0.2354, 0.2723], ["O", 0.1012, 0.3406, 0.9027], ["O", 0.5057, 0.4546, 0.3351], ["O", 0.2049, 0.7825, 0.8071], ["O", 0.3939, 0.0042, 0.1885], ["O", 0.9755, 0.4364, 0.6616], ["Al", 0.8249, 0.5019, 0.3622], ["Al", 0.2334, 0.2389, 0.4329], ["Al", 0.8485, 0.98, 0.2479], ["Y", 0.4089, 0.9535, 0.382], ["N", 0.2299, 0.8429, 0.3167], ["O", 0.2073, 0.5596, 0.4211], ["Al", 0.0758, 0.8277, 0.2515], ["Y", 0.6051, 0.3948, 0.4953], ["O", 0.7737, 0.5416, 0.7798], ["Al", 0.1692, 0.8698, 0.4644], ["O", 0.9297, 0.9231, 0.7364], ["Al", 0.0519, 0.6218, 0.0818], ["O", 0.3433, 0.7315, 0.9567], ["O", 0.5061, 0.735, 0.4305], ["O", 0.7313, 0.0765, 0.6416], ["Al", 0.0303, 0.0048, 0.6429], ["Y", 0.0673, 0.8902, 0.9103], ["O", 0.7453, 0.5654, 0.2353], ["Al", 0.0042, 0.0603, 0.3876], ["O", 0.2079, 0.3075, 0.2924], ["N", 0.0229, 0.9394, 0.495], ["Y", 0.2222, 0.4147, 0.0359], ["O", 0.1574, 0.0012, 0.7339], ["O", 0.4854, 0.5132, 0.5893], ["O", 0.1299, 0.5814, 0.9475], ["O", 0.2414, 0.5493, 0.7266], ["Y", 0.8951, 0.768, 0.4844], ["O", 0.4524, 0.7105, 0.1872], ["O", 0.2778, 0.9616, 0.539], ["O", 0.4177, 0.3791, 0.1002], ["Al", 0.0802, 0.566, 0.3289], ["Y", 0.8125, 0.7571, 0.7728], ["Al", 0.0623, 0.3582, 0.2605], ["O", 0.7458, 0.3552, 0.3463], ["O", 0.385, 0.9157, 0.7417], ["O", 0.5425, 0.1145, 0.7797], ["Y", 0.3483, 0.1937, 0.1851], ["O", 0.9079, 0.582, 0.0363], ["N", 0.7533, 0.5657, 0.4996], ["O", 0.4876, 0.1673, 0.0322], ["Y", 0.6151, 0.4028, 0.19]]}, "run_times": ["r²SCAN and HSE06 on the channel's crystal in our DFT code (8 atoms): 8 s on 16 vCPUs (Intel Xeon).", "melt, quench and vibrations of the glass with PET-MAD, 6 runs (109 atoms): 2,263 to 2,664 s each on 4 vCPUs (AMD EPYC).", "r²SCAN relaxation of the glass in our DFT code, 6 runs (109 atoms): 154 to 628 s each on 16 vCPUs (AMD EPYC, Intel Xeon).", "levels of the glass in our DFT code, once with HSE06 and twice with dielectric-dependent PBE0, 6 runs (109 atoms): 159 to 283 s each on 16 vCPUs (AMD EPYC).", "melt and quench of the insulator on the channel with PET-MAD, 10 runs (283 atoms): 1,010 to 1,632 s each on 16 vCPUs (AMD EPYC, Intel Xeon).", "r²SCAN relaxation of the stack in our DFT code, 10 runs (379 atoms): 180 to 387 s each on 16 vCPUs (AMD EPYC, Intel Xeon)."]}